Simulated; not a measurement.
{"formula": "Rb2SrMnBr6", "space_group": "Fm-3m", "property": "relaxed structure and formation energy", "method": {"name": "r²SCAN+U+rVV10 (U = 1.7 eV on Mn)", "program": "dft", "known_error": "On oxides and halides with a U in our tests, it missed measured formation enthalpies by 0.03 eV per atom and volumes by 2% on average. Its competing phases and elements may have used any of our builds. Put on one zero, their energies agreed within 0.13 meV per atom in nine of ten, but about one magnetic run in fifty ended in another state."}, "notes": ["A learned potential took the relaxation's first steps, and DFT finished it. No distortion of lower symmetry was looked for, except any that an order of spins or orbitals brings, so the crystal may be unstable against one.", "The hull is built from a list of measured and predicted phases of these elements, in the same method. Most of those were relaxed by a learned potential and then loosely by DFT, which in a few left the potential's cell as it was.", "The energies of the metals with a U, and of O₂, F₂ and Cl₂, each have a shift that is fitted to measured formation enthalpies.", "The formation energy is relative to bcc Rb, fcc Sr (ferromagnetic in r²SCAN+rVV10, unlike the real metal; the moments lower that metal by about 8 meV per Sr atom), Mn's fitted energy and solid Br₂.", "Our list of phases has no other structure of this formula, so none was compared.", "Its gap is called direct or indirect in the zone of the magnetic cell, which is twice as large as the crystal's primitive cell and folds its bands.", "In our tests on five chlorides and bromides, the gap in r²SCAN with a U was up to 1.5 eV too narrow.", "r²SCAN+U+rVV10 can choose the wrong magnetic order, or give one to a crystal that really has none."], "values": {"formation_energy_eV_per_atom": -1.872, "energy_above_hull_meV_per_atom": 59, "band_gap_eV": 4.37, "gap_is_direct": false, "least_direct_gap_eV": 4.38, "density_g_per_cm3": 3.76, "volume_Å3_per_atom": 35.06, "magnetic_order": "antiferromagnetic", "kind_of_order_is_decided_in_this_method": true, "net_moment_μB_per_formula_unit": 0.0, "dimensions_of_bonding": 3, "is_polar": false, "nearest_neighbours_Å": {"Mn–Br": 2.66, "Sr–Br": 2.94, "Rb–Br": 3.96}, "neighbours": {"Rb": "12 Br at 3.96 Å [RbBr₁₂ cuboctahedron]", "Sr": "6 Br at 2.94 Å [SrBr₆ octahedron]", "Mn": "6 Br at 2.66 Å [MnBr₆ octahedron]", "Br": "1 Mn at 2.66 Å, 1 Sr at 2.94 Å and 4 Rb at 3.96 Å"}, "lowest_mixture_of_other_formulas": [{"formula": "RbMnBr3", "space_group": "Pnma", "share_of_atoms": 0.417, "formation_energy_eV_per_atom": -1.585, "structure_is_by_analogy": true}, {"formula": "RbSr2Br5", "space_group": "P2_1/c", "share_of_atoms": 0.4, "formation_energy_eV_per_atom": -2.347, "structure_is_from": "the Materials Project"}, {"formula": "Rb4MnBr6", "space_group": "R-3c", "share_of_atoms": 0.183, "formation_energy_eV_per_atom": -1.812, "structure_is_by_analogy": true}], "energy_above_that_mixture_meV_per_atom": 59}, "structure": {"cell": {"a": 11.193}, "sites": [["Rb", "8c", 0.25, 0.25, 0.25], ["Sr", "4a", 0, 0, 0], ["Mn", "4b", 0.5, 0.5, 0.5], ["Br", "24e", 0.2627, 0, 0]], "relaxed_in": "r²SCAN+U+rVV10 (U = 1.7 eV on Mn)", "before_relaxation": {"source": "a calculated one from the Alexandria database", "space_group": "Fm-3m", "cell": {"a": 11.363}, "sites": [["Rb", "8c", 0.25, 0.25, 0.25], ["Sr", "4a", 0, 0, 0], ["Mn", "4b", 0.5, 0.5, 0.5], ["Br", "24e", 0.2639, 0, 0]]}}, "notes_on_the_results": {"notes": ["Through its 6 Br, Sr shares corners with 6 Mn. Through its 6 Br, Mn shares corners with 6 Sr. That count leaves out Rb.", "The spins lie 7.9 Å or more apart and hardly couple, so they would be paramagnetic at all but the lowest temperatures.", "Occupations of the d shells' natural orbitals, out of 1 for each spin, with U = 1.7 eV on Mn: Mn, majority 1.00 × 5 and minority 0.10 × 2, 0.03 × 3."]}, "run_times": {"relaxation_and_ground_state": ["The learned potential PET-OMat, first guess at the structure, which DFT may not use (10 atoms): 6 s on 4 vCPUs (Intel Xeon).", "r²SCAN+U+rVV10 single point, 5 runs (spin-polarised): from 9 s (10 atoms, 3×3×3 k-mesh, light settings) to 22 s (20 atoms, 16 k-points, light settings) on 4 vCPUs (Intel Xeon), summing to 83 s.", "r²SCAN+U+rVV10 relaxation (10 atoms, 3×3×3 k-mesh, spin-polarised, 4 steps): 15 s on 4 vCPUs (Intel Xeon).", "r²SCAN+U+rVV10 relaxation, 3 runs (spin-polarised, 2 steps): from 9 s (20 atoms, 64 k-points) to 20 s (10 atoms, 128 k-points) on 16 vCPUs (Intel Xeon), summing to 40 s.", "r²SCAN+U+rVV10 single point with band energies, 2 runs (20 atoms, 64 k-points, spin-polarised): 11 s (bands at 13 k-points) and 41 s (bands at 27 k-points) on 16 vCPUs (Intel Xeon).", "Together these used 31 vCPU-minutes."]}}